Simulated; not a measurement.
{"formula": "Sc3AlO6", "space_group": "R-3", "property": "surface energy and band edges", "of": {"face": "(1 1 -2 0)", "terminations": ["half a plane of O, with O at 0.15 Å and 2 Sc at 0.68 Å beneath it as cut", "half a plane of O, with Sc at 0.14 Å and 2 O at 0.53 Å beneath it as cut"]}, "method": {"name": "r²SCAN on a slab", "program": "dft"}, "notes": ["The cut leaves half of one plane on each side, and a face that ends in a whole plane can have very different values.", "The cut breaks 18.8 Sc–O (2.08 to 2.18 Å) and 3.0 Al–O (1.90 to 1.93 Å) bonds per nm², for the two new faces together.", "The slab's two sides differ, so its energy and stress are their means, and any pair of numbers is in the order of the terminations.", "The slab is bare and stoichiometric. A learned potential (PET-OMat) chose its cut.", "The remaining notes are on the crystal's structure and ground state.", "The gap in r²SCAN is typically 20 to 30% too narrow, by our tests."], "caution": "Some of these results are doubtful; see the notes after them.", "values": {"mean_surface_energy_J_per_m2": null, "ionisation_energy_eV": null, "electron_affinity_eV": null}, "structure": {"cell": {"a": 8.681, "c": 10.098}, "sites": [["Sc", "18f", 0.0423, 0.2679, 0.205], ["Al", "3a", 0, 0, 0], ["Al", "3b", 0, 0, 0.5], ["O", "18f", 0.0269, 0.1846, 0.8843], ["O", "18f", 0.0263, 0.202, 0.4011]], "relaxed_in": "r²SCAN", "starting_structure": "a calculated one from the Alexandria database", "slab": {"atoms": 200, "thickness_A": 21.7, "surface_cell": {"a": 8.39, "b": 12.07, "gamma": 87.2}}}, "ground_state": {"method": "r²SCAN", "program": "dft", "energy_above_hull_meV_per_atom": 0, "magnetic_order": "none"}, "notes_on_the_results": {"notes": ["As cut, the slab has an electric field inside, from a polar cut or from charge that passes between its sides, and it wasn't relaxed. Another termination of this face needn't have one. Such a field tilts a slab's levels, and makes its energy depend on its thickness. So its figures are unreliable, and none is given as a value."], "on_the_method": {"known_error": "None applies, since it gives no value."}}, "run_times": {"this_property": ["The learned potential PET-OMat, first guess at the structure, which DFT may not use (20 atoms): 10 s on 4 vCPUs (Intel Xeon).", "The learned potential PET-OMat, screening and relaxations of candidate slabs, 5 runs: from 1.9 min (at most 200 atoms, 1 face) to 5.2 min (at most 128 atoms, 13 faces) on 16 vCPUs, summing to 15 min.", "r²SCAN relaxation in a fixed cell, 6 runs (cell with vacuum): from 23 s (60 atoms, 6 k-points, 6 steps) to 65 s (120 atoms, 4 k-points, 9 steps) on 16 vCPUs, summing to 4.1 min.", "r²SCAN single point, 16 runs: from 11 s (60 atoms, 4 k-points, cell with vacuum) to 3.3 min (60 atoms, 81 k-points, cell with vacuum) on 16 vCPUs, summing to 16 min.", "r²SCAN single point, 4 runs: from 8 s (20 atoms, 4×4×4 k-mesh) to 20 s (20 atoms, 104 k-points) on 4 vCPUs, summing to 54 s.", "r²SCAN single point (200 atoms, 35 k-points, cell with vacuum): 10 min on 32 vCPUs (AMD EPYC).", "r²SCAN single point with band energies, 3 runs (cell with vacuum): from 84 s (100 atoms, 12 k-points, bands at 20 k-points) to 2.5 min (180 atoms, 8 k-points, bands at 11 k-points) on 16 vCPUs, summing to 6.2 min.", "r²SCAN single point with band energies, 2 runs (20 atoms, bands at 1 k-point): 6 s (3×3×3 k-mesh) and 6 s (32 k-points) on 4 vCPUs (AMD EPYC).", "HSE06 single point with band energies (20 atoms, 3×3×3 k-mesh, bands at 2 k-points): 17 s on 16 vCPUs (AMD EPYC).", "HSE06 single point (120 atoms, 2 k-points, cell with vacuum): 45 min on 32 vCPUs (AMD EPYC).", "HSE06 single point, 2 runs (4 k-points, cell with vacuum): 8.6 min (60 atoms) and 30 min (80 atoms) on 16 vCPUs (AMD EPYC).", "Together these used 51 vCPU-hours.", "These runs were for 5 cuts of its faces together."]}}